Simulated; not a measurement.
{"formula": "Ag6Mo10O33", "space_group": "P-1", "property": "point defect", "of": {"defect": "Cd on Ag's site", "site": ["Ag", "2i", 0.494, 0.4472, 0.7621]}, "method": {"name": "HSE06 supercell at one k-point, with the atoms held where r²SCAN left them after a search in PBEsol, and corrected for its size", "program": "VASP 6.6.1, with our DFT code for the band gap and the permittivities, and pydefect 0.10.1 for the correction"}, "notes": ["Charges from +1 to −1 were calculated, in a supercell of 98 atoms whose images lie 9.5 Å apart. There, at one mean-value k-point, away from Γ, VASP relaxed twelve defect structures with PBEsol, and then, with r²SCAN, the best at each charge that the defect held. A relaxation stops, often at its first step in the second functional, once it is predicted to gain under 4 meV more in the first or 8 meV in the second, and that gain is counted. One that runs out of steps may have up to 50 meV left. The size correction (after Kumagai and Oba) uses a static permittivity of 12 to 30 by axis. Of three sites it is on the one that is lowest at a charge of +1, by 0.23 and 0.23 eV in PBEsol. Its other charges were started only there, and on another site its levels may differ.", "Only the nearest neighbours are listed, so longer bonds may be left out.", "In such a compound of Mo, HSE06's gap may be too wide as well as too narrow, and the levels' depths err with it.", "The remaining notes are on the crystal's structure and ground state.", "r²SCAN puts Cu's and Ag's filled d levels too high, so such a compound's gap is typically 0.8 to 1.5 eV too narrow, and can close."], "caution": "Some of these results are doubtful; see the notes after them.", "values": {"host_band_gap_eV": 3.12, "stable_charges": [1, 0], "further_charges_may_be_stable": true, "transition_levels": [{"charges": "+1/0", "above_valence_band_eV": 2.49, "below_conduction_band_eV": 0.62}]}, "structure": {"cell": {"a": 7.527, "b": 8.18, "c": 11.269, "alpha": 83.68, "beta": 77.36, "gamma": 74.75}, "sites": [["Ag", "2i", 0.1606, 0.478, 0.2098], ["Ag", "2i", 0.347, 0.0146, 0.2474], ["Ag", "2i", 0.494, 0.4472, 0.7621], ["Mo", "2i", 0.0678, 0.7647, 0.5074], ["Mo", "2i", 0.1505, 0.2041, 0.97], ["Mo", "2i", 0.182, -0.0007, 0.6842], ["Mo", "2i", 0.2904, 0.797, 0.9836], ["Mo", "2i", 0.4348, 0.2281, 0.4922], ["O", "1a", 0, 0, 0], ["O", "2i", 0.0302, 0.0115, 0.3764], ["O", "2i", 0.0373, 0.6201, 0.6264], ["O", "2i", 0.0993, 0.1713, 0.7742], ["O", "2i", 0.1054, 0.6686, 0.0218], ["O", "2i", 0.1787, 0.2122, 0.1181], ["O", "2i", 0.1778, 0.6512, 0.3814], ["O", "2i", 0.1864, 0.1756, 0.5188], ["O", "2i", 0.215, 0.8273, 0.7879], ["O", "2i", 0.2574, 0.3539, 0.8887], ["O", "2i", 0.2937, 0.8242, 0.5303], ["O", "2i", 0.327, 0.8006, 0.1301], ["O", "2i", 0.3484, 0.0065, 0.9208], ["O", "2i", 0.3915, 0.3826, 0.5917], ["O", "2i", 0.4049, 0.3306, 0.3531], ["O", "2i", 0.4432, 0.0148, 0.6216], ["O", "2i", 0.4839, 0.6509, 0.9147]], "relaxed_in": "r²SCAN", "starting_structure": "a calculated one from the Materials Project"}, "ground_state": {"method": "r²SCAN", "program": "our DFT code", "energy_above_hull_meV_per_atom": 15, "magnetic_order": "none"}, "notes_on_the_results": {"notes": ["VASP then ran HSE06 on three of the defect's structures and on the perfect cell, with the atoms held. Those are the states that were stable in r²SCAN or might become so, and the hybrid hasn't tested any other charge. The valence-band top is the perfect cell's highest level, moved by r²SCAN's step from its k-point to the true top, and the gap of 3.1 eV is HSE06's by our DFT code.", "As the Fermi level rises through the gap, the defect's charge goes from +1 to 0. (+1/0) lies 2.49 eV above the valence-band top and 0.62 eV below the conduction-band bottom. No negative state was found to be stable in the gap (but no starting structure put a second electron into the first one's distortion).", "Counting from the valence-band top, the study from r²SCAN's energies, in the same gap, has (+1/0) at 2.35 eV. That study's energy at a charge of 0 isn't plain r²SCAN's, whose self-interaction tends to spread a carrier. The trapped electron's energy is taken from its orbital, as calculated in the same structure without that carrier.", "At a charge of +1, it has 6 O at 2.20 to 2.59 Å, where Ag had 6 O at 2.27 to 2.62 Å. At a charge of 0, with one unpaired electron and 73% of the atoms' spin on one Mo, it has 6 O at 2.19 to 2.69 Å, where Ag had 6 O at 2.27 to 2.62 Å.", "At a charge of 0, HSE06 leaves a force of 1.1 eV/Å, net of any in the perfect cell, on an atom, so that state might gain up to some tenths of an eV by relaxing. With self-interaction taken out, the study in r²SCAN traps an electron 0.76 eV from the conduction-band bottom, at a charge of 0. Methods can differ by half an eV or more on such a carrier, even on one structure.", "At a charge of −1 the extra electrons spread widely from each of the search's usual starting structures that settled in PBEsol, whose conduction band lies too low. So four distorted starting structures were relaxed again at a k-point where that band lies 0.09 eV higher. None gave a settled structure with those electrons localised in the gap. A DX centre isn't ruled out."], "on_the_method": {"known_error": "Twenty donors' levels were 0.13 eV from measured ones on average, but the eight deeper than 0.1 eV were 0.3 off and the worst 1.2."}}, "run_times": {"this_property": ["Our DFT code, r²SCAN single point (49 atoms, 18 k-points): 11 s on 16 vCPUs (AMD EPYC).", "Our DFT code, HSE06 single point with band energies (49 atoms, 18 k-points, bands at 4 k-points): 8.1 min on 32 vCPUs (AMD EPYC).", "Our DFT code, r²SCAN single point with band energies (49 atoms, 32 k-points, bands at 4 k-points): 18 s on 16 vCPUs (AMD EPYC).", "Our DFT code, r²SCAN DFPT Γ-point phonons, permittivity and Born charges with their ground state (49 atoms, 32 k-points, further k-points of its own for the field's response): 8.8 min on 16 vCPUs (AMD EPYC).", "Our DFT code, r²SCAN DFPT Γ-point phonons with their ground state (49 atoms, 96 k-points): 34 min on 16 vCPUs (AMD EPYC).", "pydefect, finite-size charge corrections, 20 runs: 2 to 5 s each on 4 vCPUs, summing to 68 s.", "Its runs, timed or not, include those on the perfect crystal, and the semilocal search for the defect's structures."]}}